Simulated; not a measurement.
{"formula": "BaPd8P2", "space_group": "C2/m", "property": "relaxed structure and formation energy", "method": {"name": "r²SCAN", "program": "dft", "known_error": "On alloys and other crystals with few anions or none in our tests, it missed measured formation enthalpies by 0.05 eV per atom and volumes by 1.5% on average. Its competing phases and elements may have used any of our builds. Put on one zero, their energies agreed within 0.13 meV per atom in nine of ten, but about one magnetic run in fifty ended in another state."}, "notes": ["A learned potential took the relaxation's first steps, and DFT finished it. No distortion of lower symmetry was looked for, except any that an order of spins or orbitals brings, so the crystal may be unstable against one.", "The hull is built from a list of measured and predicted phases of these elements, in the same method. Most of those were relaxed by a learned potential and then loosely by DFT, which in a few left the potential's cell as it was.", "In our tests the cohesive energies of 22 transition metals missed by 0.4 eV per atom on average, and a compound carries its elements' errors in proportion.", "The states at the Fermi level are averaged over about 0.1 eV.", "A label such as Pd1 counts that element's sites, in the structure's order.", "The formation energy is relative to bcc Ba, fcc Pd (ferromagnetic in r²SCAN, unlike the real metal; the moments lower that metal by about 10 meV per Pd atom) and black P (measured enthalpies usually start from red P or else from white P, which lies higher).", "Our list of phases has no other structure of this formula, so none was compared."], "structure": {"cell": {"a": 11.935, "b": 4.074, "c": 9.631, "beta": 128.22}, "sites": [["Ba", "2a", 0, 0, 0], ["Pd", "4i", 0.032, 0, 0.3818], ["Pd", "4i", 0.2475, 0, 0.9022], ["Pd", "4i", 0.3243, 0, 0.6466], ["Pd", "4i", 0.3382, 0, 0.3615], ["P", "4i", 0.4284, 0, 0.2135]], "relaxed_in": "r²SCAN", "before_relaxation": {"source": "a guess, made by putting other elements into another crystal's structure, and relaxing or resizing it with learned potentials", "space_group": "C2/m", "cell": {"a": 12.04, "b": 4.084, "c": 9.552, "beta": 128.42}, "sites": [["Ba", "2a", 0, 0, 0], ["Pd", "4i", 0.0307, 0, 0.3798], ["Pd", "4i", 0.2507, 0, 0.9035], ["Pd", "4i", 0.3233, 0, 0.6454], ["Pd", "4i", 0.339, 0, 0.361], ["P", "4i", 0.4318, 0, 0.215]]}}, "values": {"formation_energy_eV_per_atom": -0.586, "energy_above_hull_meV_per_atom": 0, "cohesive_energy_eV_per_atom": 4.37, "band_gap_eV": 0.0, "states_at_fermi_level_per_eV_per_atom": 0.35, "unenhanced_sommerfeld_coefficient_mJ_per_K2_per_mol_of_atoms": 0.82, "density_g_per_cm3": 9.48, "volume_Å3_per_atom": 16.73, "magnetic_order": "none", "dimensions_of_bonding": 3, "is_polar": false, "nearest_neighbours_Å": {"Pd–P": 2.26, "Ba–Pd": 3.26}, "neighbours": {"Ba": "14 Pd at 3.26 to 3.61 Å and 4 P at 3.36 Å", "Pd1": "2 P at 2.41 Å (115° apart), 9 Pd at 2.71 to 3.00 Å and 1 Ba at 3.45 Å", "Pd2": "3 P (1 at 2.37 and 2 at 2.63 Å), 6 Pd at 2.71 to 3.11 Å and 3 Ba (2 at 3.26 and 1 at 3.61 Å)", "Pd3": "1 P at 2.37 Å, 9 Pd at 2.77 to 3.11 Å and 2 Ba at 3.36 Å", "Pd4": "1 P at 2.26 Å, 10 Pd at 2.78 to 3.05 Å and 1 Ba at 3.32 Å", "P": "7 Pd at 2.26 to 2.63 Å and 2 Ba at 3.36 Å"}, "lowest_mixture_of_other_formulas": [{"formula": "BaPd3P", "space_group": "I4_1md", "share_of_atoms": 0.455, "formation_energy_eV_per_atom": -0.837, "structure_is_from": "OQMD"}, {"formula": "Pd6P", "space_group": "P2_1/c", "share_of_atoms": 0.424, "formation_energy_eV_per_atom": -0.331, "structure_is_from": "the Materials Project"}, {"formula": "Pd3P", "space_group": "Pnma", "share_of_atoms": 0.121, "formation_energy_eV_per_atom": -0.509, "structure_is_from": "the Materials Project"}], "energy_above_that_mixture_meV_per_atom": -3}, "notes_on_the_results": {"notes": ["Through its 4 P, Ba shares edges with 2 Ba and 4 Pd, and corners with 20 Pd. Through its 2 P, Pd1 shares edges with 1 Ba and 1 Pd, and corners with 2 Ba and 10 Pd (Pd–P–Pd 71 to 152°). Through its 3 P, Pd2 shares edges with 1 Ba and 3 Pd, and corners with 4 Ba and 12 Pd (Pd–P–Pd 73 to 152°). Through their 1 P, Pd3 and Pd4 each share corners with 2 Ba and 6 Pd (Pd–P–Pd 71 to 129°).", "The relaxed crystal is itself among the listed phases, one built by analogy with a form of GdPd₈P₂.", "No lower state came from starting with parallel spins."]}, "run_times": {"relaxation_and_ground_state": ["The learned potential PET-MAD, first guess at the structure, which DFT may not use (11 atoms): 15 s on 4 vCPUs (AMD EPYC).", "r²SCAN single point, 2 runs (11 atoms): 13 s (180 k-points, light settings) and 14 s (48 k-points, spin-polarised) on 4 vCPUs (AMD EPYC).", "r²SCAN single point, 3 runs (11 atoms): from 10 s (180 k-points, spin-polarised, light settings) to 15 s (480 k-points) on 16 vCPUs (AMD EPYC), summing to 36 s.", "r²SCAN relaxation (11 atoms, 200 k-points, 8 steps): 13 s on 16 vCPUs (AMD EPYC).", "r²SCAN single point with band energies (11 atoms, 240 k-points, bands at 347 k-points): 23 s on 16 vCPUs (AMD EPYC).", "Together these used 22 vCPU-minutes."]}}